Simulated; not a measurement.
{"formula": "CoTe2", "space_group": "P6_3mc", "property": "magnetic ground state among collinear orders", "method": {"name": "r²SCAN+rVV10", "program": "dft", "known_error": "On metals of V to Ni other than oxides and halides in our tests, it told rightly whether a magnet has a net moment or is an antiferromagnet in 82 of 96, made strong magnets' net moments 14% too large on average, and gave moments to 13 of 22 that have no magnetic order. Its competing phases and elements may have used any of our builds. Put on one zero, their energies agreed within 0.13 meV per atom in nine of ten, but about one magnetic run in fifty ended in another state."}, "notes": ["The values leave out spin–orbit coupling."], "structure": {"cell": {"a": 3.708, "c": 11.582}, "sites": [["Co", "2b", "1/3", "2/3", 0], ["Te", "2a", 0, 0, 0.1169], ["Te", "2b", "1/3", "2/3", 0.3836]], "relaxed_in": "r²SCAN+rVV10", "starting_structure": "a calculated one from the Open Quantum Materials Database"}, "values": {"magnetic_order": "none", "kind_of_order_is_decided_in_this_method": true, "net_moment_μB_per_formula_unit": 0.0}, "ground_state": {"method": "r²SCAN+rVV10", "program": "dft", "energy_above_hull_meV_per_atom": 35}, "notes_on_the_results": {"notes": ["The crystal's relaxation began in space group Cmc2_1 with 6 atoms in the primitive cell, and ended within 0.03 Å of the higher symmetry of space group P6_3mc.", "The crystal lies 35 meV per atom above another structure of this formula, a measured one (COD 1011357) in space group Pnnm.", "No lower state came from starting with parallel or opposed spins."]}}